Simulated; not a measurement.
{"formula": "Ti2NiRh5", "space_group": "Pbam", "property": "Bader charges", "method": {"name": "r²SCAN, with Bader's analysis of the density", "program": "our DFT code", "known_error": "In our tests on over 100 crystals, our DFT code's and VASP's mean charges of an element differed by 0.01 e in the median, and by about 0.3 e at most, in perchlorates, where our DFT code's match a calculation with all the electrons."}, "notes": ["A Bader charge is not an oxidation state: in a salt it's usually smaller, and in an alloy it also counts how the atoms share the space.", "Our own script averages the atoms' charges, and gives any maximum of the density on a bond between two like atoms of a non-metal or metalloid to those atoms.", "Electrons between the atoms, as in an electride, count as an atom's unless the density has a maximum there."], "structure": {"cell": {"a": 5.335, "b": 10.645, "c": 3.818}, "sites": [["Ti", "4g", 0.2383, 0.3738, 0], ["Ni", "2b", 0, 0, 0.5], ["Rh", "2d", 0, 0.5, 0.5], ["Rh", "4g", 0.2313, 0.1204, 0], ["Rh", "4h", 0.0177, 0.752, 0.5]], "relaxed_in": "r²SCAN", "starting_structure": "a calculated one from the Alexandria database"}, "values": {"mean_charges_e": {"Ti": 1.55, "Ni": -0.17, "Rh": -0.58}, "mean_basin_volumes_Å3": {"Ti": 8.8, "Ni": 11.8, "Rh": 15.8}}, "ground_state": {"method": "r²SCAN", "program": "our DFT code", "energy_above_hull_meV_per_atom": 3, "magnetic_order": "none"}, "run_times": {"this_property": ["Our DFT code, r²SCAN single point with Bader charges (16 atoms, 420 k-points): 19 s on 16 vCPUs (AMD EPYC)."]}}